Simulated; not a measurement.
{"formula": "PrMg2", "space_group": "Fd-3m", "property": "Bader charges", "method": {"name": "r²SCAN, with Bader's analysis of the density", "program": "our DFT code", "known_error": "In our tests on ten compounds of lanthanides with 4f in the core, our DFT code's charge on the lanthanide was 0.03 to 0.08 e higher than VASP's, and no other element's differed by more."}, "notes": ["A Bader charge is not an oxidation state: in a salt it's usually smaller, and in an alloy it also counts how the atoms share the space.", "Our own script averages the atoms' charges, and gives any maximum of the density on a bond between two like atoms of a non-metal or metalloid to those atoms.", "Electrons between the atoms, as in an electride, count as an atom's unless the density has a maximum there.", "The remaining notes are on the crystal's structure and ground state.", "Pr is calculated as trivalent, with its 4f electrons held in the core, so their moment and levels are left out. Its PAW file is pslibrary's, regenerated with an added f projector that was set by agreement with VASP."], "caution": "The crystal's structure or ground state is in some doubt; see the notes after the results.", "values": {"mean_charges_e": {"Pr": 0.78, "Mg": -0.39}, "mean_basin_volumes_Å3": {"Pr": 30.6, "Mg": 26.1}}, "structure": {"origin_choice": 2, "cell": {"a": 8.719}, "sites": [["Pr", "8a", 0.125, 0.125, 0.125], ["Mg", "16d", 0.5, 0.5, 0.5]], "relaxed_in": "r²SCAN", "starting_structure": "a measured one from the Crystallography Open Database"}, "ground_state": {"method": "r²SCAN", "program": "our DFT code", "energy_above_hull_meV_per_atom": 7, "magnetic_order_without_4f_moments": "none"}, "notes_on_the_results": {"notes": ["The remaining notes are on the crystal's structure and ground state.", "Only estimates put some other structures of this formula higher, so one may still be lower. They rest partly on a stored DFT result in VASP's r²SCAN, shifted by a fit to the scale of our DFT code's r²SCAN, and partly on a structure that a learned potential relaxed, and DFT didn't."]}, "run_times": {"this_property": ["Our DFT code, r²SCAN single point with Bader charges (6 atoms, 8×8×8 k-mesh): 13 s on 4 vCPUs (AMD EPYC)."]}}